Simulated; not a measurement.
{"formula": "Au2O3", "space_group": "Fdd2", "property": "self-trapping of a carrier as a small polaron", "of": {"carrier": "electron"}, "method": {"name": "r²SCAN supercell at one k-point, searched from several distortions in PBEsol, with the carrier's self-interaction avoided by taking its energy from an orbital of the distorted, neutral cell and its forces from a run with a twentieth of it", "program": "VASP 6.6.1, with our DFT code for the permittivities", "known_error": "In 34 cases in oxides and halides, of which only three were free holes, it agreed with measurement on whether a carrier traps itself."}, "notes": ["A starting distortion around a single atom was calculated for Au, and for no other element.", "The values leave out spin–orbit coupling.", "The remaining notes are on the crystal's structure and ground state.", "In our tests on compounds of Rh, Ir, Pd, Pt or Au with oxygen or a halogen, the gap in r²SCAN was typically 30 to 50% narrower than HSE06's, which may itself be too wide."], "structure": {"cell": {"a": 10.539, "b": 12.871, "c": 3.907}, "sites": [["Au", "16b", 0.1168, 0.2045, 0], ["O", "8a", 0, 0, 0.0648], ["O", "16b", 0.0188, 0.3321, 0.1348]], "relaxed_in": "r²SCAN", "starting_structure": "a measured one from the Crystallography Open Database"}, "values": {"trapping_energy_eV": 0.0}, "ground_state": {"method": "r²SCAN", "program": "our DFT code", "energy_above_hull_meV_per_atom": 0, "magnetic_order": "none"}, "notes_on_the_results": {"notes": ["The supercell has 80 atoms, and its images lie 10.5 Å apart. In that cell, at one mean-value k-point, away from Γ, VASP relaxed two starting distortions with PBEsol, in which none bound the electron, and then the likeliest of them with r²SCAN. In r²SCAN, at that k-point, the undistorted cell's lowest empty orbital is 62% on Au and 38% on O, counting only what lies within spheres about the atoms, which would miss much of it if it is s-like.", "No self-trapped electron was found. From the likeliest starting structure it spread too far to count as localised in both functionals, even when the forces that it exerts on the atoms were artificially increased. So the trapping energy is given as 0. A large polaron, wider than the cell, isn't ruled out."]}, "run_times": {"this_property": ["Our DFT code, r²SCAN single point (10 atoms, 81 k-points): 7 s on 4 vCPUs (AMD EPYC).", "Our DFT code, r²SCAN DFPT Γ-point phonons, permittivity and Born charges with their ground state (10 atoms, 160 k-points, further k-points of its own for the field's response): 37 s on 16 vCPUs (AMD EPYC).", "pydefect, finite-size charge corrections: 2 s on 4 vCPUs (AMD EPYC)."]}}